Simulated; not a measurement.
{"formula": "Y2RhPd", "space_group": "P4/mmm", "property": "orbital make-up of the electronic states", "method": {"name": "r²SCAN, with Löwdin's projections of the states", "program": "our DFT code", "known_error": "In our tests on 61 crystals, our DFT code and VASP agreed within 0.05 eV on a centre and 1 point on a share nine times in ten, but another choice of orbitals often changes a share by 10 to 60% of itself, and typically moves a centre by 0.1 eV, or by 0.3 for an early metal's d and 0.7 for a metal's p."}, "notes": ["Our DFT code projects the states on free atoms' orbitals, made orthogonal by Löwdin's method, and our own script averages over energy, so counts and shares are approximate.", "A shell's centre is the mean energy of the middle 80% of its filled states, over all its element's atoms, and its marks are the means around their 10% and 90% points. Its count includes its share of the bonds, so a formally empty shell has one too.", "Energies are from the Fermi level, and states are counted down to −12 eV, or −17 for Y 4d. A shell may have gaps between its marks, so its centre is a mean and needn't be a level. Weight in a distant band can pull a mark far out, and the centre too.", "Densities of states are of both spins, and are converged to about 5%, except beside narrow peaks and in dips. Those at the Fermi level are averaged over about 0.1 eV, so beside a steep edge they take in its tail.", "The rest of the states lies in shells that aren't named, such as most elements' outer s, or in no orbital, as between the atoms. Most metals' empty p shells aren't projected on, so their neighbours' counts and shares take in part of that weight.", "The d shell of Y is wide enough to take in part of the neighbours' states, so its weight in the filled states and at the Fermi level can be too high."], "caution": "The crystal's structure or ground state is in some doubt; see the notes after the results.", "values": {"filled_shells": {"Y 4d": {"electrons_per_atom": 2.0, "centre_eV": -2.52, "lower_mark_eV": -4.1, "upper_mark_eV": -0.5}, "Rh 4d": {"electrons_per_atom": 8.4, "centre_eV": -2.36, "lower_mark_eV": -3.4, "upper_mark_eV": -1.5}, "Pd 4d": {"electrons_per_atom": 9.3, "centre_eV": -3.58, "lower_mark_eV": -4.2, "upper_mark_eV": -2.4}}, "states_at_the_fermi_level_per_eV_per_atom": 0.48, "mean_states_per_eV_per_atom_in_ranges_from_the_fermi_level": {"−1.5 to 0 eV": 0.45, "−0.3 to 0 eV": 0.46, "0 to 0.3 eV": 0.55, "0 to 1.5 eV": 0.74}, "shares_at_the_fermi_level_percent": {"Y 4d": 49, "Rh 4d": 18, "Pd 4d": 9, "the rest": 24}, "states_at_the_fermi_level_per_eV_per_atom_of_its_element": {"Y 4d": 0.47, "Rh 4d": 0.36, "Pd 4d": 0.17}}, "structure": {"cell": {"a": 4.902, "c": 3.437}, "sites": [["Y", "2e", 0, 0.5, 0.5], ["Rh", "1a", 0, 0, 0], ["Pd", "1c", 0.5, 0.5, 0]], "relaxed_in": "r²SCAN", "starting_structure": "a calculated one from the Alexandria database"}, "ground_state": {"method": "r²SCAN", "program": "our DFT code", "energy_above_hull_meV_per_atom": 21, "magnetic_order": "none"}, "notes_on_the_results": {"notes": ["Within 1.5 eV of the Fermi level the density of states, per eV and atom and averaged over about 0.1 eV, is highest (1.13) at the upper end of that range. Within 1.5 eV of the Fermi level it is lowest (0.39) at −0.65 eV.", "The remaining notes are on the crystal's structure and ground state.", "Another structure of this formula, one from Alexandria in space group P4/mmm too but with its atoms arranged differently, lies 7 meV per atom below the crystal."]}, "run_times": {"this_property": ["Our DFT code, r²SCAN single point with density of states (4 atoms, 490 k-points, 3,724-point k-mesh for the density of states): 51 s on 4 vCPUs (Intel Xeon)."]}}